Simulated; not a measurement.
{"formula": "Zr5GeSb3", "space_group": "P6_3/mcm", "property": "vacancy", "of": {"defect": "Zr vacancy", "site": ["Zr", "4d", "1/3", "2/3", 0], "charge": 0}, "method": {"name": "r²SCAN supercell, relaxed in a fixed cell", "program": "dft", "known_error": "In 25 pure metals the vacancy's energy was 0.3 eV from the measured one on average and up to 1.1 eV off; no alloy or metallic compound was checked, and of magnetic compounds only two oxides, whose O vacancies were 0.3 and 0.9 eV too high."}, "notes": ["It is in a supercell of 54 atoms that repeats every 10.5 Å.", "In the compound the chemical potential of Zr is at most its element's, and wherever it is lower, the vacancy costs less by as much.", "An element's sites are numbered in the order in which the structure lists them.", "The values leave out spin–orbit coupling."], "structure": {"cell": {"a": 8.666, "c": 5.867}, "sites": [["Zr", "4d", "1/3", "2/3", 0], ["Zr", "6g", 0.2643, 0, 0.25], ["Ge", "2b", 0, 0, 0], ["Sb", "6g", 0.6057, 0, 0.25]], "relaxed_in": "r²SCAN", "starting_structure": "a calculated one from the Materials Project"}, "values": {"formation_energy_with_its_atom_put_in_its_element_eV": 1.6, "the_same_with_no_atom_moved_eV": 1.79, "element_as": "ω-Zr (space group P6/mmm, lower in r²SCAN than its usual form)", "change_of_net_moment_muB": 0.0}, "ground_state": {"method": "r²SCAN", "program": "dft", "energy_above_hull_meV_per_atom": 0, "magnetic_order": "none"}, "notes_on_the_results": {"notes": ["Of the sites that DFT relaxed, the cheapest is Zr1.", "Relaxing moves the nearest atoms: 2 Zr by 0.08 Å inwards; 6 Sb by 0.07 Å inwards.", "A learned potential (PET-OMat) gave DFT its first guesses, and found no other low minimum by pushing the atoms around this vacancy. Also relaxed: Zr2, 0.18 eV higher (its largest move is Ge's 0.17 Å). That comparison is only on the relaxation's coarser k-points."]}, "run_times": {"this_property": ["The learned potential PET-OMat, relaxations of a supercell with a vacancy (53 atoms, 2 defect positions): 48 s on 16 vCPUs (AMD EPYC).", "r²SCAN relaxation in a fixed cell, 3 runs (3×3×3 k-mesh, 4 steps): from 39 s (53 atoms) to 66 s (54 atoms) on 16 vCPUs, summing to 2.5 min.", "r²SCAN single point, 8 runs: from 34 s (53 atoms, 3×3×3 k-mesh, spin-polarised) to 66 s (53 atoms, 3×3×3 k-mesh) on 16 vCPUs, summing to 6.3 min.", "r²SCAN single point (18 atoms, 81 k-points): 42 s on 4 vCPUs (Intel Xeon).", "Together these used 2.6 vCPU-hours.", "Its runs, timed or not, include those on the perfect crystal, but not any shared ones behind its element's energy."]}}